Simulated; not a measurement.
{"formula": "Cs3RbZn2Ge2", "space_group": "Pm", "property": "effective masses", "method": {"name": "r²SCAN without spin–orbit coupling or phonons, as the bare bands' conductivity masses, averaged over each edge's carriers at 300 K", "program": "The DFT code and BoltzTraP2 26.3.1", "known_error": "In our tests against HSE06 with spin–orbit coupling, r²SCAN's mean masses were 8% off for the electrons of 12 semiconductors and 13% off for the holes of nine, which were mostly too light."}, "notes": ["A carrier's mass is the harmonic mean over directions.", "The distance to the next band is the least at one k-point, among the states within 0.1 eV of the edge.", "Coordinates of k are in the reciprocal axes of the conventional cell."], "caution": "Some of these results are doubtful; see the notes after them.", "values": {"electron_mass_mₑ": 0.68, "electron_masses_by_direction_mₑ": {"at 14° from c": 0.64, "along b": 0.66, "at 14° from the normal to the bc plane": 0.75}, "electron_density_of_states_mass_mₑ": 0.71, "effective_density_of_conduction_states_at_300_K_per_cm3": 1.5e+19, "conduction_bottom_at": "zone-boundary point k = (0, 0, 0.5)", "distance_to_the_next_conduction_band_eV": 0.22, "hole_mass_mₑ": 0.99, "hole_masses_by_direction_mₑ": {"at 13° from a": 0.7, "along b": 0.76, "at 13° from the normal to the ab plane": 3.5}, "hole_density_of_states_mass_mₑ": 1.1, "effective_density_of_valence_states_at_300_K_per_cm3": 2.9e+19, "valence_top_at": "Γ", "distance_to_the_next_valence_band_eV": 0.84}, "structure": {"cell": {"a": 6.683, "b": 6.602, "c": 7.341, "beta": 111.3}, "sites": [["Cs", "1a", 0, 0, 0], ["Cs", "1a", 0.3478, 0, 0.6804], ["Cs", "1b", 0.0904, 0.5, 0.3453], ["Rb", "1b", 0.7515, 0.5, 0.6661], ["Zn", "2c", 0.5458, 0.249, 0.1774], ["Ge", "1a", 0.7452, 0, 0.4086], ["Ge", "1b", 0.36, 0.5, 0.9398]], "relaxed_in": "r²SCAN", "starting_structure": "a calculated one from the Open Quantum Materials Database"}, "ground_state": {"method": "r²SCAN", "program": "dft", "energy_above_hull_meV_per_atom": 1, "magnetic_order": "none"}, "notes_on_the_results": {"notes": ["HSE06 puts the conduction bottom at Γ, so the electrons' masses may differ from these.", "The remaining notes are on the crystal's structure and ground state.", "The crystal's relaxation moved far from the starting structure.", "At its size, the gap in r²SCAN is typically 20 to 40% too narrow, by our tests, and can be under half the real one."]}, "run_times": {"this_property": ["r²SCAN single point with band energies, 2 runs (8 atoms, 72 k-points): 19 s (bands at 5 k-points) and 40 s (bands at 60 k-points) on 4 vCPUs (Intel Xeon).", "r²SCAN single point with band energies, 4 runs (8 atoms, 72 k-points): from 19 s (bands at 257 k-points) to 31 s (bands at 320 k-points) on 16 vCPUs (Intel Xeon), summing to 95 s.", "BoltzTraP2, band interpolation and Boltzmann transport (8 atoms, 4 bands, 564 irreducible k-points): 13 s on 4 vCPUs (AMD EPYC).", "Together these used 30 vCPU-minutes."]}}